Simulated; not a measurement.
{"formula": "Cu4(PO4)3", "space_group": "C2/c", "property": "band gap", "method": {"name": "HSE06, without phonons or spin–orbit coupling", "program": "dft", "known_error": "In our tests HSE06 and r²SCAN disagreed on which magnets are half-metals, as on Co₂MnSi and Co₂FeSi, and we have no test of one spin's gap against measurement."}, "notes": ["HSE06 exaggerates a metal's splitting of the spins, and can make a half-metal of one that really has no such gap, or no moments.", "The calculation keeps the crystal's symmetry, so it could miss a gap that needs orbitals or charges to order, or atoms to pair.", "The remaining notes are on the crystal's structure and ground state.", "Without a U, r²SCAN can turn an insulating oxide or halide with moments into a metal.", "r²SCAN can give a metal moments that are too large, or that the real one lacks, and can choose the wrong order."], "values": {"band_gap_eV": 0.0, "gap_of_one_spin_eV": 4.16}, "structure": {"cell": {"a": 11.814, "b": 12.13, "c": 6.651, "beta": 116.85}, "sites": [["Cu", "4e", 0, 0.0026, 0.25], ["Cu", "4e", 0, 0.7561, 0.25], ["Cu", "8f", 0.2193, 0.3425, 0.6354], ["P", "4e", 0, 0.2177, 0.25], ["P", "8f", 0.2348, 0.3873, 0.126], ["O", "8f", 0.0425, 0.2853, 0.4643], ["O", "8f", 0.099, 0.1285, 0.2548], ["O", "8f", 0.1208, 0.1134, 0.8238], ["O", "8f", 0.1587, 0.3336, 0.8922], ["O", "8f", 0.1904, 0.498, 0.6357], ["O", "8f", 0.2246, 0.3134, 0.3077]], "relaxed_in": "r²SCAN", "starting_structure": "a calculated one from the Materials Project"}, "ground_state": {"method": "r²SCAN", "program": "dft", "energy_above_hull_meV_per_atom": 47, "band_gap_eV": 0.0, "magnetic_order": "ferrimagnetic"}, "notes_on_the_results": {"notes": ["It is a half-metal in HSE06: the majority spin has a gap of 4.16 eV, with the Fermi level about 0.9 eV above the gap's lower edge.", "In r²SCAN it is a half-metal too."]}, "run_times": {"this_property": ["HSE06 single point with band energies, 2 runs (38 atoms, 36 k-points, bands at 8 k-points, spin-polarised): 89 s to 2.4 min each on 32 vCPUs (AMD EPYC).", "PBEsol+U single point, 2 runs (38 atoms, 12 k-points, spin-polarised): 21 to 24 s each on 4 vCPUs (AMD EPYC).", "PBEsol+U search for the lowest filling of the orbitals (38 atoms, 12 k-points, spin-polarised, light settings): 3.0 min on 4 vCPUs (AMD EPYC).", "Together these used 2.3 vCPU-hours."]}}